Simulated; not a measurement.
{"formula": "In0.883Al0.117N", "space_group": "P6_3mc", "property": "random alloy", "of": {"alloy": "In1-xAlxN", "x": 0.117}, "method": {"name": "r²SCAN on a special quasirandom cell of 120 atoms, at 0 K and without the entropy of mixing; the gap is HSE06's without spin–orbit coupling, self-consistent on one k-point, plus what a dense mesh adds in the end members, and with degenerate band edges averaged", "program": "The DFT code, and icet 4.0 for the arrangement", "known_error": "In our tests on 14 alloys of tetrahedral semiconductors, the gap (with spin–orbit coupling, where that was calculated) was on average 0.2 eV narrower than the measured one (mostly at low temperature); and two nitrides' bowing was on average 0.4 eV too small."}, "notes": ["The distances are means over each shared site's 4 nearest atoms.", "The formation energy is relative to tetragonal In, fcc Al and N₂ molecules.", "Our list of phases has no other structure of this formula, so none was compared."], "structure": {"cell": {"a": 3.492, "c": 5.639}, "sites": [[{"In": 0.883, "Al": 0.117}, "2b", "1/3", "2/3", 0], ["N", "2b", "1/3", "2/3", 0.3792]], "relaxed_in": "r²SCAN", "starting_structure": "one between the relaxed InN and AlN, both begun in the structure of InN, which is a measured one from the Crystallography Open Database"}, "values": {"band_gap_eV": 1.07, "band_gap_with_spin_orbit_eV": 1.07, "gap_type": "direct", "valence_top_at": "Γ", "conduction_bottom_at": "Γ", "bowing_at_this_x_eV": 1.73, "end_members_gaps_in_this_structure_eV": {"InN": 0.67, "AlN": 5.6}, "mixing_energy_meV_per_atom": 23.6, "interaction_parameter_eV_per_shared_site": 0.459, "formation_energy_eV_per_atom": -0.255, "density_g_per_cm3": 6.61, "volume_Å3_per_atom": 14.89, "volume_above_vegards_law_percent": -0.2, "mean_nearest_neighbour_distances_Å": {"In–N": 2.16, "Al–N": 1.93}}, "ground_state": {"method": "r²SCAN", "program": "dft", "energy_above_hull_meV_per_atom": 24}, "notes_on_the_results": {"notes": ["The structure is the supercell's average, in InN's symmetry, and the atoms lie up to 0.28 Å from its sites. A learned potential took the relaxation's first steps, and DFT finished it."]}, "run_times": {"this_property": ["r²SCAN single point, 7 runs (4 atoms): from 1 s (1,152 k-points) to 6 s (196 k-points, spin-polarised) on 4 vCPUs, summing to 22 s.", "r²SCAN relaxation, 2 runs (4 atoms, 4 steps): 2 s (320 k-points) and 13 s (847 k-points) on 4 vCPUs.", "r²SCAN relaxation, 2 runs: 10 s (4 atoms, 4,332 k-points, 2 steps) and 6.4 min (120 atoms, 2×2×2 k-mesh, 4 steps) on 16 vCPUs.", "r²SCAN single point with band energies, 6 runs (4 atoms): from 1 s (320 k-points, bands at 3 k-points) to 9 s (847 k-points, bands at 300 k-points) on 4 vCPUs, summing to 19 s.", "r²SCAN single point with band energies (120 atoms, 1 k-point, bands at 1 k-point): 53 s on 16 vCPUs (AMD EPYC).", "The learned potential PET-MAD, first guess at the structure, which DFT may not use (4 atoms): 12 s on 4 vCPUs (Intel Xeon).", "The learned potential PET-MAD, relaxations of the shaken end members, with the choice of their supercell (120 atoms): 31 s on 4 vCPUs (Intel Xeon).", "HSE06 single point with band energies, 4 runs (4 atoms, bands at 1 k-point): from 3 s (144 k-points) to 13 s (30 k-points) on 16 vCPUs (AMD EPYC), summing to 34 s.", "icet and the learned potential PET-MAD, search for a special quasirandom structure, and its relaxation to start DFT from (120 atoms): 41 s on 4 vCPUs (Intel Xeon).", "r²SCAN+SOC single point with band energies, 2 runs (4 atoms, 30 k-points, bands at 1 k-point): 2 to 6 s each on 4 vCPUs (AMD EPYC).", "HSE06 single point with unfolded bands (120 atoms, 1 k-point, bands at 1 k-point): 26 min on 16 vCPUs (AMD EPYC).", "Together these used 9.3 vCPU-hours.", "Its runs, timed or not, include those on its pure end members."]}}